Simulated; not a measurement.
{"property": "charge levels of a point defect", "host": "zinc-blende GaAs", "formula": "GaAs", "space_group": "F-43m", "defect": "In on a site of Ga", "symbol": "In_Ga", "method": "The defects' values and the gaps are calculated by DFT, and not measured. The main ones are the hybrid HSE06's, with r²SCAN's beside them where those were obtained. The program is the DFT code, a plane-wave PAW code, at 420 eV, with one mean-value k-point in each supercell. In every functional the cell is held at r²SCAN's lattice, and the host's sites and the distances between them are r²SCAN's. At each charge r²SCAN relaxed many starts in the small cell (sites, bonds made or broken, spins and random moves), and the best of those in the main cell. HSE06 then relaxed the best few at the charges that might be stable, with further starts where a carrier might settle on one atom. In the main cell the lowest states' energies add r²SCAN's change from that k-point to a 2×2×2 mesh. Charged cells have Kumagai and Oba's correction (Phys. Rev. B 89, 195205), by our own code, with the static permittivity. Band edges are the perfect crystal's in the same functional, a hybrid's from a coarse mesh plus r²SCAN's change to a fine one, and they aren't shifted to the measured gap. As a check of the size, r²SCAN's lowest structures were relaxed again in the large cell. There is no spin–orbit coupling, dispersion term or vibrational energy. Each run's spin is collinear and fixed. Open shells with no net spin were tried only on dangling bonds in a covalent crystal, or where some moments had turned over by themselves. Holes on separate anions were mostly tried only with parallel spins, so their net spin is undecided.", "known_error": "Against 60 measured levels of pairs, most of them in Si and none a deep one in an oxide, this method's HSE06 missed by 0.09 eV on average and by at most 0.42, so close levels or spins may be in the wrong order, and 14 of the 60 came out metastable or at or beyond a band's edge. Against 18 measured binding energies HSE06 missed by 0.21 eV on average and by at most 0.74, nearly always binding too strongly. Other functionals' values weren't checked against measurements. Levels in wide-gap oxides and nitrides are probably less sure, since they move with the share of exact exchange. The large cell moved about 95% of r²SCAN's levels and bindings by 0.09 eV or less, though it tends to move a layered host's further. Searching 61 defects again, with three times the random moves, found a lower state in HSE06 for 5 of them, by 0.2 to 0.5 eV, and at 7 of 183 stable charges.", "definitions": "Each charge has the lowest sites, shape and spin that were found for it, so a level may join states on unlike sites. Levels are thermodynamic. Stable charges, structures and unlabelled values are HSE06's. A level at or just beyond an edge is of a localised state, and may lie inside the real gap, above all where HSE06's is too narrow. Another functional's values are for the same charges, from its own valence band, and may lie outside its own gap. They're left out where no such state was obtained in it, or its lowest isn't counted. A state isn't counted if a carrier has over 30% of its weight spread on the far half of the atoms, so shallow, hydrogen-like levels are missing, and such a donor or acceptor shows as charged across the gap. Nor is one in which the host breaks down at an extreme charge, by joining its anions with more holes than the parts bring or by further atoms leaving their sites, though most that have a milder charge's shape do count, as do most pairs with v_O at +2. Such states weren't searched in full. A state's energy is its cell's less the perfect cell's, with its electrons exchanged at the valence band's top and no reservoir for its atoms. Its nearest atoms are in Å from its middle. An atom's moment is the spin in its share of the cell, which can be a neighbour's dangling bond's. A small v is a vacancy.", "notes_with_values_in_HSE06_unless_they_name_another_method": [], "band_gap_eV": {"HSE06": 1.35, "r2SCAN": 0.96}, "stable_charges_in_HSE06": [0], "charge_transition_levels": [], "states": [{"method": "HSE06, with r²SCAN's change to the finer mesh in its energy", "charge": 0, "stable_for_fermi_levels_eV": [0.0, 1.35], "net_spin_μB": 0, "structure": "One In lies on a 4-fold site of Ga, with 4 As at 2.59 Å.", "energy_eV": {"HSE06": -1817.863}, "of_which_Kumagai_Oba_correction_eV": 0, "nearest_atoms": ["In 0.00 0.00 0.00", "As 1.50 1.49 1.50", "As -1.49 -1.50 1.50", "As 1.50 -1.50 -1.49", "As -1.49 1.49 -1.49"]}], "search": {"charges_tried": [-2, -1, 0, 1, 2], "r2SCAN_relaxations_in_the_small_cell": 135, "r2SCAN_relaxations_in_the_main_cell": 5, "HSE06_relaxations": 1}, "host_crystal": {"lattice": "relaxed in r²SCAN", "primitive_cell_Å": ["2.8335 -2.8335 0.0000", "-2.8335 0.0000 -2.8333", "2.8335 2.8335 0.0000"], "atoms_Å": ["Ga 0.0000 0.0000 0.0000", "As 1.4167 -1.4167 -1.4167"], "static_permittivity_in_r2SCAN_xx_yy_zz": [13.6, 13.6, 13.6], "supercells": {"small": {"atoms": 64, "nearest_image_Å": 11.3}, "main": {"atoms": 216, "nearest_image_Å": 17.0, "matrix": [[3, 6, 3], [3, 0, 3], [3, 0, -3]], "k_point": [0.23, -0.23, -0.25]}, "large": {"atoms": 440, "nearest_image_Å": 23.7}}}, "run_times": ["search of many r²SCAN relaxations, four at a time, in the small cell, 5 runs (64 atoms): 406 to 1,163 s each on 16 vCPUs (AMD EPYC).", "r²SCAN relaxation, in the main cell: 72 s on 32 vCPUs (AMD EPYC).", "r²SCAN relaxation, in the main cell, 5 runs: 6 to 12 s each on one H100.", "HSE06 band edges, in the primitive cell (2 atoms): 15 s on 32 vCPUs (AMD EPYC).", "r²SCAN band edges, in the primitive cell, 2 runs (2 atoms): 6 to 25 s each on 32 vCPUs (AMD EPYC).", "HSE06 relaxation, in the main cell, 2 runs: 16 to 19 s each on one H100.", "r²SCAN single point, in the main cell on 2×2×2 k-points: 273 s on 32 vCPUs (AMD EPYC).", "r²SCAN single point, in the main cell on 2×2×2 k-points: 352 s on 16 vCPUs (AMD EPYC).", "r²SCAN single point, in the main cell: 5 s on one H100.", "r²SCAN single point, in the main cell on 2×2×2 k-points: 11 s on one H100.", "r²SCAN relaxation, in the large cell, 2 runs: 14 to 15 s each on one H100."]}